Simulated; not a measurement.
{"formula": "BiOCl", "space_group": "P4/nmm", "property": "an insulator's gap by GW with its levels iterated, and r²SCAN's screening held", "method": {"name": "evGW₀, starting from the crystal as relaxed in r²SCAN+rVV10", "program": "VASP 6.6.1; our DFT code", "as_run": ["evGW₀, by VASP on top of our DFT code's G₀W₀, on the structure that r²SCAN+rVV10 relaxed in our DFT code, without spin–orbit coupling or phonons. The levels in G are iterated, while the orbitals and the screening stay r²SCAN's."], "by_quantity": ["band gap, least direct gap: evGW₀"], "in_general": "The quasiparticle levels are put back into the Green's function until they reproduce themselves, while the orbitals and the screening stay r²SCAN's. That suits s and p semiconductors, and fails where r²SCAN's bands are poor. Spin–orbit coupling and phonons are left out. On nine simple solids it missed measured gaps, with phonons' effect removed, by 0.1 eV on average and 0.4 at worst. Our DFT code calculates the first step and VASP the further cycles. Our own scripts extrapolate the first step in plane waves and k-points, add the cycles' change, and interpolate onto denser bands."}, "notes": ["evGW₀, by VASP on top of our DFT code's G₀W₀, on the structure that r²SCAN+rVV10 relaxed in our DFT code, without spin–orbit coupling or phonons. The levels in G are iterated, while the orbitals and the screening stay r²SCAN's.", "Spin–orbit coupling on Bi can narrow the gap by tenths of an eV or more where its p or d states form a band edge, above all a degenerate one."], "values": {"band_gap_by_evGW₀_in_eV": 4.16, "least_direct_gap_by_evGW₀_in_eV": 4.49}, "structure": {"origin_choice": 2, "cell": {"a": 3.887, "c": 7.377}, "sites": [["Bi", "2c", 0.25, 0.25, 0.17], ["O", "2a", 0.75, 0.25, 0], ["Cl", "2c", 0.25, 0.25, 0.6492]], "relaxed_in": "r²SCAN+rVV10", "starting_structure": "a measured one from the Crystallography Open Database"}, "notes_on_the_results": {"notes": ["Band gap by evGW₀: 4.16 eV, indirect, from a point near k = (0.39, 0, 0.5) to Z. The least direct gap is 4.49 eV, at Z. Here k is in the reciprocal axes of the conventional cell.", "Between the two edge states r²SCAN gives a gap of 3.03 eV, one step of GW from it gives 4.03 and evGW₀ gives 4.16.", "One step keeps only the share Z of the correction, 0.78 at the top and 0.83 at the bottom, and iterating the levels restores part of the rest.", "Convergence: the first step is our DFT code's, extrapolated in its k-mesh and basis, with a remainder that is fitted to higher cutoffs in small cells. What the cycles add to it is VASP's, on 32 k-points with the screening cut off at 100 eV. The numerical error is about ±0.14 eV, its largest part from the first step's extrapolations."], "on_the_method": {"caveats": ["The numerical error is about ±0.14 eV, its largest part from the first step's extrapolations."], "uncertainty_of_the_calculation": {"band gap": "0.14 eV"}}}, "run_times": {"this_calculation": ["Our DFT code, G₀W₀@r²SCAN quasiparticle energies with their ground state, 5 runs (6 atoms): from 8 s (4 k-points, 281 bands, 100 eV screening cutoff) to 2.4 min (64 k-points, 281 bands, 100 eV screening cutoff) on 4 vCPUs, summing to 5.3 min.", "Our DFT code, G₀W₀@r²SCAN quasiparticle energies with their ground state (6 atoms, 4 k-points, 2,060 bands, 400 eV screening cutoff): 2.9 min on 16 vCPUs (AMD EPYC).", "Our DFT code, r²SCAN+rVV10 single point with band energies (6 atoms, 72 k-points, bands at 11 k-points): 4 s on 4 vCPUs (AMD EPYC)."]}}